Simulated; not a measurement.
{"formula": "MgMo4Ir5", "space_group": "P4/mmm", "property": "relaxed structure and formation energy", "method": {"name": "r²SCAN", "program": "dft", "known_error": "On alloys and other crystals with few anions or none in our tests, it missed measured formation enthalpies by 0.05 eV per atom and volumes by 1.5% on average. Its competing phases and elements may have used any of our builds. Put on one zero, their energies agreed within 0.13 meV per atom in nine of ten, but about one magnetic run in fifty ended in another state."}, "notes": ["A learned potential took the relaxation's first steps, and DFT finished it. No distortion of lower symmetry was looked for, except any that an order of spins or orbitals brings, so the crystal may be unstable against one.", "The values with spin–orbit coupling rest on a further run, with no atom moved. All the others leave it out.", "The hull is built from a list of measured and predicted phases of these elements, in the same method. Most of those were relaxed by a learned potential and then loosely by DFT, which in a few left the potential's cell as it was.", "In our tests the cohesive energies of 22 transition metals missed by 0.4 eV per atom on average, and a compound carries its elements' errors in proportion.", "The states at the Fermi level are averaged over about 0.1 eV.", "A label such as Mo1 counts that element's sites, in the structure's order.", "The formation energy is relative to hcp Mg, bcc Mo and fcc Ir.", "Our list of phases has no other structure of this formula, so none was compared."], "structure": {"cell": {"a": 2.786, "c": 19.064}, "sites": [["Mg", "1a", 0, 0, 0], ["Mo", "2g", 0, 0, 0.1957], ["Mo", "2g", 0, 0, 0.3986], ["Ir", "1d", 0.5, 0.5, 0.5], ["Ir", "2h", 0.5, 0.5, 0.1015], ["Ir", "2h", 0.5, 0.5, 0.2989]], "relaxed_in": "r²SCAN", "before_relaxation": {"source": "a calculated one from the Alexandria database", "space_group": "P4/mmm", "cell": {"a": 2.801, "c": 19.28}, "sites": [["Mg", "1a", 0, 0, 0], ["Mo", "2g", 0, 0, 0.1963], ["Mo", "2g", 0, 0, 0.3989], ["Ir", "1d", 0.5, 0.5, 0.5], ["Ir", "2h", 0.5, 0.5, 0.1021], ["Ir", "2h", 0.5, 0.5, 0.2989]]}}, "values": {"formation_energy_eV_per_atom": -0.33, "energy_above_hull_meV_per_atom": 22, "cohesive_energy_eV_per_atom": 6.32, "band_gap_eV": 0.0, "states_at_fermi_level_per_eV_per_atom": 0.5, "unenhanced_sommerfeld_coefficient_mJ_per_K2_per_mol_of_atoms": 1.18, "density_g_per_cm3": 15.36, "volume_Å3_per_atom": 14.8, "magnetic_order": "none", "formation_energy_with_spin_orbit_eV_per_atom": -0.326, "band_gap_with_spin_orbit_eV": 0.0, "states_at_fermi_level_with_spin_orbit_per_eV_per_atom": 0.5, "dimensions_of_bonding": 3, "is_polar": false, "nearest_neighbours_Å": {"Mo–Ir": 2.67, "Mg–Ir": 2.76}, "neighbours": {"Mg": "8 Ir at 2.76 Å and 4 Mg at 2.79 Å [cuboctahedron]", "Mo1": "8 Ir (4 at 2.67 and 4 at 2.78 Å) and 4 Mo at 2.79 Å [cuboctahedron]", "Mo2": "8 Ir (4 at 2.74 and 4 at 2.76 Å) and 4 Mo at 2.79 Å [cuboctahedron]", "Ir1": "8 Mo at 2.76 Å and 4 Ir at 2.79 Å [cuboctahedron]", "Ir2": "4 Mo at 2.67 Å, 4 Mg at 2.76 Å and 4 Ir at 2.79 Å [cuboctahedron]", "Ir3": "8 Mo (4 at 2.74 and 4 at 2.78 Å) and 4 Ir at 2.79 Å [cuboctahedron]"}, "shortest_distances_of_other_pairs_Å": {"Mg–Mo": 3.73}, "lowest_mixture_of_other_formulas": [{"formula": "MoIr", "space_group": "Pmma", "share_of_atoms": 0.6, "formation_energy_eV_per_atom": -0.34, "structure_is_from": "the Materials Project"}, {"formula": "MgMoIr2", "space_group": "P4/mmm", "share_of_atoms": 0.4, "formation_energy_eV_per_atom": -0.371, "structure_is_from": "Alexandria"}], "energy_above_that_mixture_meV_per_atom": 22}, "notes_on_the_results": {"notes": ["No lower state came from starting with parallel or opposed spins."]}, "run_times": {"relaxation_and_ground_state": ["The learned potential PET-MAD, first guess at the structure, which DFT may not use (10 atoms): 12 s on 4 vCPUs (AMD EPYC).", "r²SCAN single point, 10 runs (10 atoms): from 10 s (64 k-points, spin-polarised) to 29 s (242 k-points, spin-polarised, light settings) on 4 vCPUs (AMD EPYC), summing to 3.1 min.", "r²SCAN single point, 2 runs (20 atoms, 128 k-points, spin-polarised, light settings): 12 to 13 s each on 16 vCPUs (AMD EPYC).", "r²SCAN relaxation (10 atoms, 242 k-points, 5 steps): 18 s on 4 vCPUs (AMD EPYC).", "r²SCAN single point with band energies (10 atoms, 288 k-points, bands at 177 k-points): 12 s on 16 vCPUs (AMD EPYC).", "r²SCAN single point with density of states (10 atoms, 162 k-points, 1,296-point k-mesh for the density of states): 17 s on 4 vCPUs (AMD EPYC).", "r²SCAN+SOC single point with density of states (10 atoms, 162 k-points, 1,296-point k-mesh for the density of states): 17 s on 16 vCPUs (AMD EPYC).", "Together these used 30 vCPU-minutes."]}}